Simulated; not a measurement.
{"property": "adsorption energy", "adsorbate": "CoCp(CO)2", "adsorbate_name": "dicarbonyl(cyclopentadienyl)cobalt", "adsorbate_formula": "C7H5CoO2", "surface": "bare Pt(111)", "series": ["Adsorption of CoCp(CO)2 on the close-packed faces of bare metals, changing the metal"], "definition": "The energy of the slab with one adsorbate, less those of the relaxed clean slab and the free adsorbate, so that a negative one means binding. It has no zero-point, thermal or spin–orbit term.", "method": "Plane-wave PAW DFT, with a dipole correction and Gaussian smearing of 0.2 eV, extrapolated to none. r²SCAN+rVV10 relaxed the slabs at a cutoff of 570 eV with a Γ-centred 3×3 mesh. rev-vdW-DF2 and vdW-DF2 each relaxed the lowest structure and its references again, with no search of its own (so a looser form may be lower in it) and with the slab scaled to its own lattice, at 510 eV (570 for vdW-DF2). The free adsorbate is in a box, at Γ with 0.01 eV of smearing, relaxed from a conformer that the learned potential OrbMol chose. The DFT code's cutoffs are the middle of a smooth edge, and its single points have its search for lower electronic states. The slab's runs have no spin, and that with the adsorbate was tested for a magnetic state.", "slab": "The slab was cut from the bulk crystal, with 4 atomic layers. The lowest 2 are held at the bulk's places. Its cell has 64 Pt, and one adsorbate on one side, which is 0.94 per nm².", "search": "The learned potential PET-MAD with D3 and another learned potential proposed poses from 240 starts and 48 further moves. DFT took a few steps in 14 trials, and went on to relax 3. The search was for the whole molecule, and didn't look for its reactions, whose products may lie much lower. A further search with PET-MAD, from 80 more starts, let the molecule's ligands slip on its metal, and DFT's trials include its best whole poses. Starts were put in contact, so a barrier may lie between the gas and a structure here.", "known_errors": "Against 16 measured energies of NH₃ and small organic molecules on Cu, Ag, Au and Pt, r²SCAN+rVV10 failed our check. It missed them by 0.22 eV on average (31% of their mean), always binding too strongly, and changes between like cases by 0.22 eV (42%). The other methods' errors in the energies were 11% in rev-vdW-DF2, 34% in vdW-DF2 and 55% in RPBE (4 cases). None of those adsorbates had Co. Against the RPA on its own structures, on Cu, Ru, Mo and TiN, r²SCAN+rVV10 bound molecules more strongly by 0.42 eV on average (44%, in 38 cases), and atoms and radicals by 0.45 eV (12%, in 17). rev-vdW-DF2 did so by 21% and 13%. In 70 random cases, two searches that were at least as thorough as this one differed by over 0.05 eV in five (by up to 1.2 eV, or about 50%), and in a sixth only one of them found a minimum with the molecule whole. So a lower structure is missed in a few per cent or more. In 25 cases, 1.3 to 2 times the area moved the energy by 0.02 eV on average (1%), and 0.19 at most. On ten metallic faces two more held layers moved CO's and O's energies by 0.06 eV on average (2%), and by 0.13 at most.", "notes": ["The energies here count from the unsheared slab, with the crystal's own stacking."], "doubts": ["Some of these results are doubtful; see the notes after them."], "adsorption_energy_eV": {"r²SCAN+rVV10": -3.17, "rev-vdW-DF2": -2.72, "vdW-DF2": -1.74}, "agreement": "The 3 functionals agree on the sign. They span 1.43 eV, or 45% of r²SCAN+rVV10's value.", "log10_of_the_desorption_rate_per_s": {"about": "Only an estimate, which takes the binding energy for the barrier. Its prefactor of 1e16 per second is assumed, and could be off by two or three powers of ten. Each 0.1 eV of error in the energy is about another, and r²SCAN+rVV10 mostly binds too strongly, so the true rate is probably higher, and may lie outside the range. A reaction may come first.", "150 °C": {"r²SCAN+rVV10": -22, "range_over_the_functionals": [-22, -5]}, "300 °C": {"r²SCAN+rVV10": -12, "range_over_the_functionals": [-12, 1]}}, "in_r²SCAN+rVV10": {"geometry": {"about": "A bond here is a distance within 0.4 Å of the sum of two covalent radii, or 0.3 Å with H.", "binding": "2 of its C are each bonded to 1 Pt of the surface; its Co is bonded to 1 Pt of the surface.", "bonds_to_the_surface": {"adsorbate C (which had bonds to 1 Co and 1 O) to surface Pt": {"ang": [1.98, 1.98], "bond_index_ICOBI": [0.63, 0.63]}, "adsorbate Co (which had bonds to 7 C) to surface Pt": {"ang": [2.69], "bond_index_ICOBI": [0.19]}}, "height_of_its_lowest_C_over_the_outermost_Pt_ang": 2.11, "its_most_changed_bonds_free_and_adsorbed_ang": {"Co–C": [[1.714, 1.886], [1.716, 1.884], [2.063, 2.189], [2.091, 2.187]], "C–C": [[1.441, 1.418], [1.405, 1.427], [1.437, 1.428], [1.415, 1.422]], "C–O": [[1.15, 1.172], [1.15, 1.172]]}, "largest_move_in_the_slab_but_for_H_ang": {"Pt": 0.21}, "shortest_distance_to_its_periodic_images_ang": 5.44}, "parts_of_the_energy_eV": {"straining_the_slab": 0.29, "straining_the_adsorbate": 2.14, "between_its_periodic_images_without_the_slab": -0.01, "joining_the_two_in_those_shapes": -5.59}, "rVV10's_term_within_the_whole_eV": -0.85, "bader_charges_e": {"net_on_the_adsorbate's_atoms": 0.23, "at_its_closest_bonds_before_and_after": {"adsorbate C (which had bonds to 1 Co and 1 O)": [0.97, 0.92], "adsorbate Co (which had bonds to 7 C)": [0.67, 0.72], "surface Pt": [-0.05, 0.02]}}, "dipole_of_the_free_adsorbate_debye": 3.1, "work_function_clean_and_covered_eV": [5.82, 4.8], "d_band_centre_of_the_clean_site_from_the_fermi_level_eV": {"Pt": -2.36}, "structure": {"about": "In Å, from the slab's nearest atom, with z along the outward normal.", "cell_ang": [[11.102, 0.0, 0.0], [-5.551, 9.615, 0.0], [0.0, 0.0, 28.0]], "adsorbate": ["Co 1.47 -0.99 2.06", "C 0.80 -2.92 2.83", "C 2.22 -2.89 2.84", "C 2.63 -1.77 3.60", "C 1.47 -1.10 4.08", "C 0.33 -1.82 3.59", "H 0.18 -3.65 2.33", "H 2.87 -3.59 2.34", "H 3.65 -1.47 3.78", "H 1.44 -0.20 4.68", "H -0.70 -1.56 3.75", "C 2.79 0.36 1.94", "O 3.34 1.09 2.67", "C 0.13 0.33 1.94", "O -0.44 1.04 2.68"], "nearest_atoms_of_the_slab": ["Pt 0.00 0.00 0.00", "Pt 2.91 0.00 0.00", "Pt 1.45 -2.49 -0.18", "Pt 0.06 -4.85 -0.20", "Pt 2.85 -4.85 -0.20", "Pt 4.25 -2.44 -0.19", "Pt -1.34 -2.45 -0.19", "Pt 1.45 2.43 -0.22", "Pt 4.26 2.42 -0.20", "Pt -1.35 2.42 -0.20", "Pt 5.66 -0.02 -0.18", "Pt -2.75 -0.02 -0.18"]}}, "as_the_other_functionals_relaxed_it": {"rev-vdW-DF2": {"lattice_longer_by_percent": 0.7, "bond_from_its_C_to_Pt_ang": 1.99}, "vdW-DF2": {"lattice_longer_by_percent": 4.9, "bond_from_its_C_to_Pt_ang": 2.04}}, "orbital_levels_from_the_vacuum_eV": {"about": "An empty level within 1.2 eV of the vacuum is left out.", "r²SCAN+rVV10": {"free_adsorbate": {"highest_filled": -5.24, "lowest_empty": -2.22}}}, "notes_on_the_results": {"doubts": ["In r²SCAN+rVV10, the DFT code gave the warning unconfirmed_nonmagnetic_state for the slab with the adsorbate."]}, "runs_below": "They are those on the slab with its adsorbate, and any that ran out of memory. The references' had like inputs, and are left out with their warnings. The first steps were stopped after six on purpose, which the DFT code can call a failure.", "run_times": ["relaxations with a learned potential, and not DFT (79 atoms): 37 s on one shared H100.", "search for poses with the learned potential PET-MAD-S 1.6.0 and D3, 2 runs (79 atoms): 1,143 to 1,211 s each on 16 vCPUs (AMD EPYC).", "r²SCAN+rVV10 first steps from several poses in the DFT code, 4 runs (79 atoms): 1,447 to 2,857 s each on 8 vCPUs (AMD EPYC, Intel Xeon).", "r²SCAN+rVV10 relaxation, 5 runs (79 atoms): 596 to 2,518 s each on 8 vCPUs (Intel Xeon).", "r²SCAN+rVV10 single point (79 atoms): 3,178 s on 16 vCPUs (Intel Xeon).", "r²SCAN+rVV10 single point (79 atoms): 382 s on 8 vCPUs (AMD EPYC).", "rev-vdW-DF2 relaxation (79 atoms): 218 s on 8 vCPUs (AMD EPYC).", "rev-vdW-DF2 single point (79 atoms): 172 s on 8 vCPUs (Intel Xeon).", "vdW-DF2 relaxation (79 atoms): 1,868 s on 8 vCPUs (Intel Xeon).", "vdW-DF2 single point (79 atoms): 244 s on 16 vCPUs (Intel Xeon)."]}